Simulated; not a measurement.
{"formula": "GeSi3", "space_group": "P-4m2", "property": "a dopant's or impurity's charge states, levels and formation energy", "of": {"defect": "In on Ge's site"}, "series": ["Guests on Ge's site in GeSi3 (P-4m2)", "In on Ge's site in different crystals"], "results": {"r²SCAN": {"method": {"name": "r²SCAN supercell at one k-point, searched from several starting structures in PBEsol, corrected for its size, and set against HSE06's band edges, with the energies of the states that are stable or nearly so from a larger supercell of 96 atoms at four k-points", "program": "VASP 6.6.1 for the supercells and the alignment of the band edges, and our DFT code for the host's permittivities, gap in HSE06 and competing phases, with our own scripts for the search, the relaxations and the size correction", "known_error": "As it's run here, 23 levels of single acceptors were 0.20 eV from measured ones on average, or 48% of their mean depth, and mostly too deep. It gave no value for 1 more, which may be the harder ones. For impurities of all sorts it missed our pass mark in Ge, since it lacked over a fifth of the levels and it often mistook the change from one guest to another: 29 levels were 24% of the gap off on average, and mostly too high. The tests of the method as it's run here weren't blind: the calculation, and our rules for which values count, were refined after results on those cases had been seen, though nothing was fitted to them. With earlier builds and no larger supercell, a blind test missed our pass mark on 15 acceptors, whose depths were 0.20 eV from measured ones on average (75% of the mean depth), and mostly too large. Formation energies were checked only for 8 interstitial 3d metals in Si, and were 0.43 eV (16%) from measured ones on average, and mostly too low.", "formation_energies": "They are VASP's, all raised by 0.01 eV, which is our DFT code's difference from it on single points at a charge of −1, each with its own elements. That is because VASP's PAW files here are lighter."}, "values": {"host_band_gap_in_HSE06_eV": 0.92, "stable_charges": [0, -1], "transition_levels": [{"charges": "0/-1", "above_valence_band_eV": 0.04, "below_conduction_band_eV": 0.89, "kind": "probably a shallow acceptor"}], "formation_energy_with_fermi_level_at_valence_band_top_eV": {"0": 1.7, "-1": 1.74}, "formation_energy_with_fermi_level_in_mid_gap_eV": 1.27, "growth_for_these_energies": {"favours_the_defect": "most", "chemical_potentials_from_elements_at_0_K_eV": {"In": 0.0, "Ge": 0.0}, "in_equilibrium_with": ["the phases into which the crystal would decompose, in its place", "elemental Ge", "elemental In"]}, "unpaired_electrons": {"0": 1, "-1": 0}}, "bader_charges": {"method": "Bader's partition of r²SCAN's density in our DFT code, on VASP's structures and spins, in units of e. They are usually much smaller than formal charges.", "doubt": "For this defect, or for many in silicon, our DFT code warned of the partition, or left some electrons in basins without a nucleus. So all these charges may be far off.", "by_the_cell's_charge": {"0": {"guest": 0.29, "atom_that_it_replaces": -0.37, "nearest_neighbours": [{"element": "Si", "count": 4, "mean_charge": 0.03, "in_the_perfect_crystal": 0.16}]}, "−1": {"guest": 0.26, "atom_that_it_replaces": -0.37, "nearest_neighbours": [{"element": "Si", "count": 4, "mean_charge": 0.07, "in_the_perfect_crystal": 0.16}]}}}, "second_code": {"method": "Our DFT code repeated the stable states in r²SCAN as single points on VASP's structures and spins, with its own PAW files and its own energies of the elements. It then searched each for a lower electronic state, with the spin free and the atoms held. The structures, the band edges, any change in a larger supercell and any hydrogen-like estimate are taken from the first calculation, so those aren't checked.", "levels_above_valence_band": {"(0/−1)": {"VASP_eV": 0.04, "dft_eV": 0.04, "difference_as_percent_of_the_gap": -0.3}}, "formation_energy_from_the_elements_in_mid_gap": {"VASP_eV": 1.26, "dft_eV": 1.27, "difference_as_percent": 1.0}, "search_by_charge": {"0": "It found no state more than 0.05 eV lower.", "−1": "It found no state more than 0.05 eV lower."}}}, "HSE06": {"method": {"name": "HSE06 supercell at one k-point, with the atoms relaxed from where r²SCAN left them after a search in PBEsol, and corrected for its size, with r²SCAN's changes of energy in a larger supercell of 96 atoms at four k-points", "program": "Our DFT code, after the semilocal runs in VASP 6.6.1, with our own scripts for the search, the relaxations and the size correction", "known_error": "As it's run here, 22 levels of single acceptors were 0.12 eV from measured ones on average, or 29% of their mean depth. It gave no value for 2 more, which may be the harder ones. For impurities of all sorts it missed our pass mark in Ge, since it lacked over a fifth of the levels and it often mistook the change from one guest to another: 30 levels were 24% of the gap off on average, and mostly too high. The tests of the method as it's run here weren't blind: the calculation, and our rules for which values count, were refined after results on those cases had been seen, though nothing was fitted to them."}, "values": {"host_band_gap_eV": 0.91, "stable_charges": [0, -1], "transition_levels": [{"charges": "0/-1", "above_valence_band_eV": 0.14, "below_conduction_band_eV": 0.77, "doubt": "Its hole may be widely spread, which in so small a cell makes it too deep"}]}}, "DD-RSH-CAM": {"method": {"name": "DD-RSH-CAM supercell at one k-point, with the atoms relaxed from where r²SCAN left them after a search in PBEsol, and corrected for its size, with r²SCAN's changes of energy in a larger supercell of 96 atoms at four k-points", "program": "Our DFT code, after the semilocal runs in VASP 6.6.1, with our own scripts for the search, the relaxations and the size correction", "known_error": "As it's run here, 20 levels of single acceptors were 0.53 eV from measured ones on average, or 122% of their mean depth, and mostly too deep. We count that as a miss. It gave no value for 4 more, which may be the harder ones. For impurities of all sorts it missed our pass mark in Ge, since it lacked over a fifth of the levels and it often mistook the change from one guest to another: 30 levels were 23% of the gap off on average, and mostly too high. The tests of the method as it's run here weren't blind: the calculation, and our rules for which values count, were refined after results on those cases had been seen, though nothing was fitted to them."}, "values": {"host_band_gap_eV": 0.86, "stable_charges": [0, -1], "transition_levels": [{"charges": "0/-1", "above_valence_band_eV": 0.18, "below_conduction_band_eV": 0.68, "doubt": "Its hole may be widely spread, which in so small a cell makes it too deep"}]}}}, "agreement": "The functionals r²SCAN, HSE06 and DD-RSH-CAM agree that this defect can turn negative (an acceptor level), and that it is stable at a charge of 0 and −1. A level counts here however deep it is, and needn't dope the crystal. The one level that can be compared is (0/−1): r²SCAN, HSE06 and DD-RSH-CAM put it 4%, 15% and 21% of the way up their gaps, and differ by 17% of the gap. These results aren't independent: the hybrids start from r²SCAN's structures and spins, or from each other's, and try no other charge, and r²SCAN takes HSE06's band edges.", "formation_energy_from_the_elements_in_mid_gap": {"about": "The guest comes from its element at 0 K, and any atom that it replaces returns to its own, so no compound limits their chemical potentials. The Fermi level is in the middle of HSE06's gap, and each method has its own lowest charge there. The elements have r²SCAN's structures and magnetic orders in each method, but for weak moments and moves worth under 0.05 eV, and any change that r²SCAN found in a larger supercell is added in each. Unless it's noted otherwise, the r²SCAN and rev-vdW-DF2 values are VASP's, shifted by our DFT code's difference from it on single points in r²SCAN. The HSE06 value comes from the same code and supercells as its levels, with no dispersion forces. The rev-vdW-DF2 value comes from single points in VASP on r²SCAN's structures and spins, at each charge within 0.5 eV of the lowest in r²SCAN. HSE06's and rev-vdW-DF2's formation energies haven't been checked against measurements.", "r²SCAN": {"program": "VASP, shifted towards our DFT code", "charge": -1, "energy_eV": 1.27}, "HSE06": {"program": "our DFT code", "charge": -1, "energy_eV": 1.36, "by_charge_with_fermi_level_at_valence_band_top_eV": {"0": 1.67, "−1": 1.81}}, "rev-vdW-DF2": {"program": "VASP, shifted towards our DFT code", "charge": -1, "energy_eV": 1.4}, "agreement": {"on_the_sign": "they agree", "spread_eV": 0.13, "spread_as_percent_of_the_mean_size": 10}}, "explaining_quantities": {"about": "These are for the first supercell, and the charges that came out stable, except those whose energy is only an estimate. Each functional relaxes from the last one's structure, and stops once it's predicted to gain under 8 meV more (16 in r²SCAN, after its first step), so distances may be a few hundredths of an Å off its own minimum, or still the last one's. One k-point can split bonds that should be equal, by as much as 6% for a soft centre in a narrow gap, and so a splitting of that size doesn't show a real distortion. A guest's move off its site may be false too. Orbitals are Kohn–Sham ones at the supercell's one k-point, which misses the band edges, and count from that functional's own valence-band top with no correction for the cell's charge, so they aren't transition levels. The nearest atoms needn't all be bonded.", "host_band_edges_on_r²SCAN's_structure_with_the_mean_potentials_aligned": {"r²SCAN": {"valence_band_top_eV": 0.0, "conduction_band_bottom_eV": 0.57}, "HSE06": {"valence_band_top_eV": -0.23, "conduction_band_bottom_eV": 0.69}}, "host_static_permittivity_in_r²SCAN_principal_values": [12.4, 12.4, 12.4], "r²SCAN": {"moments_and_shares": "within VASP's atomic spheres", "nearest_atoms_of_the_replaced_atom_Å": {"Si": [2.39, 2.39, 2.4, 2.4]}, "by_charge": {"0": {"nearest_atoms_Å": {"Si": [2.5, 2.5, 2.55, 2.55]}, "guest_off_its_site_Å": 0.03, "largest_move_of_a_host_atom_Å": 0.15, "the_cell's_moment_μB": 1, "moment_on_the_guest_μB": 0.06, "highest_filled_orbital": {"eV": -0.01, "percent_on_the_guest": 9}, "lowest_empty_orbital": {"eV": 0.17, "percent_on_the_guest": 11}}, "-1": {"nearest_atoms_Å": {"Si": [2.5, 2.5, 2.51, 2.51]}, "guest_off_its_site_Å": 0.0, "largest_move_of_a_host_atom_Å": 0.11, "the_cell's_moment_μB": 0, "highest_filled_orbital": {"eV": 0.04, "percent_on_the_guest": 11}, "lowest_empty_orbital": {"eV": 1.2, "percent_on_the_guest": 2}}}}, "HSE06": {"moments_and_shares": "Hirshfeld's and Voronoi's, in our DFT code", "nearest_atoms_of_the_replaced_atom_Å": {"Si": [2.39, 2.39, 2.4, 2.4]}, "by_charge": {"0": {"nearest_atoms_Å": {"Si": [2.51, 2.51, 2.56, 2.57]}, "guest_off_its_site_Å": 0.04, "largest_move_of_a_host_atom_Å": 0.16, "the_cell's_moment_μB": 1, "moment_on_the_guest_μB": 0.1, "highest_filled_orbital": {"eV": -0.04, "percent_on_the_guest": 6}, "lowest_empty_orbital": {"eV": 0.42, "percent_on_the_guest": 9}}, "-1": {"nearest_atoms_Å": {"Si": [2.52, 2.52, 2.52, 2.53]}, "guest_off_its_site_Å": 0.0, "largest_move_of_a_host_atom_Å": 0.13, "the_cell's_moment_μB": 0, "highest_filled_orbital": {"eV": 0.01, "percent_on_the_guest": 7}, "lowest_empty_orbital": {"eV": 1.55, "percent_on_the_guest": 1}}}}, "DD-RSH-CAM": {"moments_and_shares": "Hirshfeld's and Voronoi's, in our DFT code", "nearest_atoms_of_the_replaced_atom_Å": {"Si": [2.39, 2.39, 2.4, 2.4]}, "by_charge": {"0": {"nearest_atoms_Å": {"Si": [2.52, 2.52, 2.57, 2.58]}, "guest_off_its_site_Å": 0.03, "largest_move_of_a_host_atom_Å": 0.17, "the_cell's_moment_μB": 1, "moment_on_the_guest_μB": 0.1, "highest_filled_orbital": {"eV": -0.03, "percent_on_the_guest": 6}, "lowest_empty_orbital": {"eV": 0.47, "percent_on_the_guest": 8}}, "-1": {"nearest_atoms_Å": {"Si": [2.52, 2.53, 2.53, 2.53]}, "guest_off_its_site_Å": 0.01, "largest_move_of_a_host_atom_Å": 0.14, "the_cell's_moment_μB": 0, "highest_filled_orbital": {"eV": 0.03, "percent_on_the_guest": 7}, "lowest_empty_orbital": {"eV": 1.46, "percent_on_the_guest": 1}}}}}, "structure": {"host": {"relaxed_in": "r²SCAN", "relaxed_by": "our DFT code", "cell": {"a": 3.886, "c": 5.493}, "sites": [["Ge", "1a", 0, 0, 0], ["Si", "1c", 0.5, 0.5, 0.5], ["Si", "2g", 0, 0.5, 0.2549]], "starting_structure": "an ordered model of a disordered alloy, made by putting other elements into a structure from the Materials Project or the Crystallography Open Database and relaxing it with the learned potential PET-OMat"}, "defect_in_r²SCAN": {"supercell_vectors_Å": [[-3.886, -7.771, -5.493], [3.886, -7.771, 5.493], [-7.771, 3.886, 5.493]], "the_16_nearest_atoms_from_the_guest_by_charge_Å": {"0": [["Si", 2.05, 0.01, -1.44], ["Si", -2.04, -0.01, -1.45], ["Si", 0.0, -2.02, 1.55], ["Si", 0.01, 2.03, 1.55], ["Ge", 0.01, -3.86, 0.02], ["Ge", -0.02, 3.86, 0.02], ["Si", 1.97, -1.94, -2.75], ["Si", 1.97, 1.95, -2.75], ["Si", -1.97, 1.94, -2.75], ["Si", -1.97, -1.96, -2.75], ["Ge", -3.91, -0.01, 0.0], ["Ge", 3.91, 0.02, 0.04], ["Si", -1.96, -1.96, 2.81], ["Si", -1.96, 1.97, 2.81], ["Si", 1.96, -1.96, 2.81], ["Si", 1.97, 1.98, 2.81]], "-1": [["Si", 0.0, -2.02, 1.48], ["Si", 0.01, 2.02, 1.48], ["Si", -2.02, -0.01, -1.49], ["Si", 2.03, 0.01, -1.48], ["Ge", 0.01, -3.88, 0.02], ["Ge", -0.02, 3.89, 0.01], ["Ge", -3.9, -0.01, -0.04], ["Ge", 3.9, 0.02, 0.01], ["Si", -1.95, -1.97, 2.77], ["Si", -1.94, 1.97, 2.77], ["Si", 1.97, -1.94, -2.77], ["Si", 1.94, -1.97, 2.77], ["Si", 1.96, 1.95, -2.77], ["Si", -1.98, 1.94, -2.77], ["Si", -1.98, -1.95, -2.78], ["Si", 1.95, 1.99, 2.78]]}}}, "notes": {"on all the methods": ["Charges from +1 to −1 were calculated, in a supercell of 48 atoms whose images lie 10.3 Å apart. There, at one mean-value k-point, away from Γ, VASP relaxed 20 defect structures with PBEsol, and then, with r²SCAN, the best at each charge that the defect held. A relaxation stops, often at its first step in the second functional, once it is predicted to gain under 4 meV more in the first or 8 meV in the second (16 after its first step), and that gain is counted. One that runs out of steps may have up to 50 meV left. The size correction (after Kumagai and Oba) uses a static permittivity of 12.4. Of the structures in PBEsol, 12 began from random distortions, at charges of +1, 0 and −1. Where PBEsol left other forms near the best there, the lowest few were relaxed in r²SCAN too. That stage found no clearly lower state that is counted.", "Only the nearest neighbours are listed, so longer bonds may be left out.", "Every value leaves out spin–orbit coupling, which in r²SCAN narrows the host's gap by 0.04 eV (7%).", "The host was relaxed with its symmetry kept. On a coarser k-mesh that both codes took, VASP's gap with the supercell's PAW files differs from our DFT code's in HSE06 by +0.010 eV (+1.1%), and in DD-RSH-CAM by +0.031 eV (+3.5%).", "DD-RSH-CAM's share of exact exchange comes from the electronic permittivity in r²SCAN, and wasn't made self-consistent. Fitted to the screening in the random-phase approximation on r²SCAN's bands, its inverse range is 1.23 Å⁻¹.", "The search can still miss a lower structure. In 91 settled defects of a random sample, twelve further random starting structures at each charge that they held lowered the least energy at some Fermi level by over 0.1 eV in 11, in r²SCAN's first supercell. The median of those falls was 0.4 eV (17% of the gap), and the largest 1.9 eV. Counting unstable charges too, 27 of 424 states fell by over 0.1 eV. This record's values include no such further random structures.", "To scale any error here, 0.1 eV is 11% of this crystal's gap in HSE06. The tests and other runs of ours that the methods' notes cite mostly used earlier builds of the programs."], "on r²SCAN": ["Aligned by the mean electrostatic potential, HSE06's valence-band top lies 0.23 eV below r²SCAN's, and its conduction-band bottom 0.12 eV above r²SCAN's, whose gap is 0.57 eV with the supercell's settings. Unless it is said below, a deep level stays put while those edges move, so its depth changes by that edge's shift.", "With r²SCAN, VASP also relaxed the states that are stable or nearly so in a larger supercell, of 96 atoms whose images lie 13.5 Å apart, and corrected them likewise. That changed their energies by +0.32 eV at +1, +0.15 eV at 0 and −0.02 eV at −1. In that cell they and the perfect crystal were last relaxed with four k-points in place of one, which by itself changed their energies by up to 0.01 eV, except that a state with a trapped or a widely spread carrier kept one, and takes that change from a state without it. The results include those changes, while the structures are the first cell's. Any other charge takes the change of the nearest one that was repeated. Counting from the valence-band top, the first cell alone gave (0/−1) at 0.21 eV. A still larger cell might move (0/−1) by up to as much again, either way.", "At a charge of 0 the hole has a wide orbital made of the band's own states, so that hole's energy is counted from the valence-band top, and moves with it from r²SCAN to HSE06.", "At a charge of −1, it has 4 Si at 2.51 Å, where Ge had 4 Si at 2.39 Å. At a charge of 0, with one unpaired electron and 47% of the atoms' spin on one In, two Si and three Ge, it has 4 Si at 2.50 to 2.55 Å, where Ge had 4 Si at 2.39 Å.", "These energies put the crystal 8 meV per atom above its competing phases of other formulas, which is within the functional's error, so it is taken as level with them, which narrows the chemical potentials' range or fixes them.", "With the Fermi level at the valence-band top, the formation energy is 1.90 eV at a charge of +1. By these runs that charge is never stable, and in a larger cell the defect may not keep it.", "The level (0/−1) is probably shallow, since nearly all of its depth is the correction for the cell's size.", "The chemical potentials rest on energies at 0 K in r²SCAN, by our DFT code, of the elements, the host and any competing phases, each relaxed within its symmetry and searched for lower magnetic states in small cells. Those phases were picked from lists of known and predicted crystals by earlier calculations and learned potentials' estimates, so one may have been missed. Unmeasured cells that seem to be only the host with a little of the guest weren't counted."], "on HSE06": ["Our DFT code then relaxed the perfect cell and four of the defect's structures in HSE06, on the same lattice. The perfect cell's atoms hardly moved. The valence-band top and the gap of 0.91 eV are HSE06's by our DFT code for the crystal's own cell, whose atoms were relaxed likewise, but on a k-mesh and with its symmetry kept. That narrowed the gap by 0.01 eV.", "A carrier is widely spread in the hybrid. In so small a cell such a hole's exchange with itself and the size correction tend to make its level too deep, and it may really be shallow.", "At each structure's end our DFT code searched for a lower electronic state, with the net spin free. The atoms were held in that search, so it can miss a state that is lower only once they have moved. For the states that count it found none more than 0.03 eV lower.", "With r²SCAN, VASP also relaxed the states that are stable or nearly so in a larger supercell, of 96 atoms whose images lie 13.5 Å apart, and corrected them likewise. That changed their energies by +0.32 eV at +1, +0.15 eV at 0 and −0.02 eV at −1. In that cell they and the perfect crystal were last relaxed with four k-points in place of one, which by itself changed their energies by up to 0.01 eV, except that a state with a trapped or a widely spread carrier kept one, and takes that change from a state without it. HSE06 wasn't run in that cell, and its energies at those charges are given the same changes. A still larger cell might move a level by up to as much again, either way. Any other charge takes the change of the nearest one that was repeated.", "As the Fermi level rises through the gap, the defect's charge goes from 0 to −1. (0/−1) lies 0.14 eV above the valence-band top and 0.77 eV below the conduction-band bottom. No positive state was found to be stable in the gap (though the crossing (+1/0) lies only 0.11 eV inside the valence band).", "Counting from the valence-band top, the study from r²SCAN's energies, in HSE06's gap of 0.92 eV on r²SCAN's structure, has (0/−1) at 0.04 eV.", "At a charge of −1, it has 4 Si at 2.52 Å, where Ge had 4 Si at 2.39 Å. At a charge of 0, with one unpaired electron and 44% of the atoms' spin on two Si, one In and two Ge, it has 4 Si at 2.51 to 2.57 Å, where Ge had 4 Si at 2.39 Å.", "The defect's own relaxation in HSE06 gained 0.01 eV at +1, 0.00 eV at 0 and 0.00 eV at −1. At a charge of 0 a carrier has a wide orbital, which in so small a cell gains up to 0.13 eV too much by exchange with itself, so it may be bound that much less."], "on DD-RSH-CAM": ["Our DFT code then relaxed the perfect cell and four of the defect's structures in DD-RSH-CAM, on the same lattice. The perfect cell's atoms hardly moved. The valence-band top and the gap of 0.86 eV are DD-RSH-CAM's by our DFT code for the crystal's own cell, whose atoms were relaxed likewise, but on a k-mesh and with its symmetry kept. That narrowed the gap by 0.03 eV. DD-RSH-CAM's share of exact exchange falls from 100% at short range to 8% at long range, which is the inverse of the crystal's electronic permittivity, and is half way between at 0.4 Å.", "A carrier is widely spread in the hybrid. In so small a cell such a hole's exchange with itself and the size correction tend to make its level too deep, and it may really be shallow.", "At each structure's end our DFT code searched for a lower electronic state, with the net spin free. The atoms were held in that search, so it can miss a state that is lower only once they have moved. For the states that count it found none more than 0.03 eV lower.", "With r²SCAN, VASP also relaxed the states that are stable or nearly so in a larger supercell, of 96 atoms whose images lie 13.5 Å apart, and corrected them likewise. That changed their energies by +0.32 eV at +1, +0.15 eV at 0 and −0.02 eV at −1. In that cell they and the perfect crystal were last relaxed with four k-points in place of one, which by itself changed their energies by up to 0.01 eV, except that a state with a trapped or a widely spread carrier kept one, and takes that change from a state without it. DD-RSH-CAM wasn't run in that cell, and its energies at those charges are given the same changes. A still larger cell might move a level by up to as much again, either way. Any other charge takes the change of the nearest one that was repeated.", "As the Fermi level rises through the gap, the defect's charge goes from 0 to −1. (0/−1) lies 0.18 eV above the valence-band top and 0.68 eV below the conduction-band bottom. No positive state was found to be stable in the gap (though the crossing (+1/0) lies only 0.07 eV inside the valence band).", "Counting from the valence-band top, the study from r²SCAN's energies, in HSE06's gap of 0.9 eV, has (0/−1) at 0.04 eV. That puts (0/−1) 0.89 eV below HSE06's conduction-band bottom.", "At a charge of −1, it has 4 Si at 2.53 Å, where Ge had 4 Si at 2.39 Å. At a charge of 0, with one unpaired electron and 42% of the atoms' spin on two Si, one In and two Ge, it has 4 Si at 2.52 to 2.58 Å, where Ge had 4 Si at 2.39 Å.", "The defect's own relaxation in DD-RSH-CAM gained 0.01 eV at +1, 0.01 eV at 0 and 0.01 eV at −1. At a charge of 0 a carrier has a wide orbital, which in so small a cell gains up to 0.16 eV too much by exchange with itself, so it may be bound that much less.", "The following capture's numbers are only for information, and aren't settled, since a carrier has a wide orbital, which so small a cell confines. At a charge of 0 the defect can capture an electron from the conduction-band bottom, which frees 0.68 eV. The atoms then move, by 0.8 amu^½ Å in mass-weighted distance, and give 0.09 eV to phonons, so the emission peaks at 0.60 eV. By the forces that set off that motion, the phonons' mean energy is 44 meV, and so the Huang–Rhys factor is 2.0. That makes the band 0.15 eV wide at half its height in the cold, and 0.18 eV at 300 K. The two states' parabolas cross 1.00 eV up, which is the classical barrier to capture without light. Any error in DD-RSH-CAM's gap passes into these energies."]}, "run_times": ["HSE06 single point, with a search for lower states, in our DFT code (48 atoms): 65 s on 8 vCPUs (AMD EPYC).", "HSE06 relaxation, with a search for lower states, in our DFT code, 5 runs (48 atoms): 29 to 467 s each on 8 vCPUs (AMD EPYC, Intel Xeon).", "HSE06 band edges of the host in our DFT code (4 atoms): 4 s on 16 vCPUs (AMD EPYC).", "HSE06 relaxation of the host's own cell in our DFT code (4 atoms): 11 s on 8 vCPUs (Intel Xeon).", "HSE06 band edges of the host in our DFT code (4 atoms): 14 s on 8 vCPUs (Intel Xeon).", "DD-RSH-CAM single point, with a search for lower states, in our DFT code, 2 runs (48 atoms): 68 to 101 s each on 8 vCPUs (AMD EPYC).", "DD-RSH-CAM relaxation, with a search for lower states, in our DFT code, 5 runs (48 atoms): 33 to 311 s each on 8 vCPUs (AMD EPYC).", "DD-RSH-CAM band edges of the host in our DFT code (4 atoms): 4 s on 16 vCPUs (AMD EPYC).", "DD-RSH-CAM relaxation of the host's own cell in our DFT code (4 atoms): 11 s on 8 vCPUs (AMD EPYC).", "DD-RSH-CAM band edges of the host in our DFT code (4 atoms): 12 s on 8 vCPUs (Intel Xeon).", "HSE06 single point of a reference in our DFT code, 2 runs (1 to 2 atoms): 15 to 16 s each on 8 vCPUs (AMD EPYC).", "r²SCAN single point, with a search for lower states, in our DFT code, 3 runs (48 atoms): 25 to 76 s each on 8 vCPUs (AMD EPYC, Intel Xeon).", "r²SCAN single point of a reference in our DFT code, 2 runs (1 to 2 atoms): 4 s each on 8 vCPUs (AMD EPYC)."]}